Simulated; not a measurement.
{"series": "Wurtzites with 3 Ca on cation sites and 1 anion vacancy, in a cell of 48 formula units, stress-free", "what_changes": "the host", "about": "These values are gathered from the members' own records, and the series may have further members that aren't given here. A pair of members is compared in the methods that have both. The methods disagree on it if two put it in opposite orders, each by more than any stated margin, and it's otherwise too close to tell if one is within that margin. Signs are counted likewise. A percentage is null where the mean size is within the margin. Agreement between methods doesn't show that they're right.", "quantities": [{"quantity": "the rock salt phase's energy over the wurtzite phase's, in meV per formula unit", "methods_and_checks": ["DFT, from structures that the learned potential PET-MAD proposed. Each semilocal functional has its own relaxations, and any other method is a single point on those of r²SCAN+rVV10. Rock salt's cations are always quasi-random. The nearest checks against measurements follow, for r²SCAN+rVV10. The dopant's share past which rock salt is lower than wurtzite, against where it first appears in films: 33% off on 4 values (mark 25%). This missed our marks. It's 49% against 35 to 40% in AlScN, 37% against 58% in ZnMgO, and 19% against 30% in AlCrN."], "members": [{"member": "AlN", "r²SCAN+rVV10": 286.2, "r²SCAN": 326.3, "PBEsol": 194.6, "LDA": 180.1, "HSE06": 282.1}, {"member": "GaN", "note": "Its own record lists a doubt. In r²SCAN, the rock salt phase distorted past our own limit of 0.40 Å rms.", "r²SCAN+rVV10": 715.7, "PBEsol": 678.8, "LDA": 692.5, "HSE06": 776.5}, {"member": "Al0.75Sc0.25N", "r²SCAN+rVV10": 145.1, "r²SCAN": 187.1, "PBEsol": 69.5, "LDA": 48.6, "HSE06": 155.4}, {"member": "Al0.67Sc0.33N", "r²SCAN+rVV10": 97.4, "r²SCAN": 140.1, "PBEsol": 29.8, "LDA": 7.1, "HSE06": 111.6}], "agreement": {"margin": 2.0, "all methods": {"on_each_member's_sign": {"agree": 4, "disagree": 0}, "on_each_pair's_order": {"agree": 6, "disagree": 0}}, "PBEsol against r²SCAN+rVV10": {"on_each_member's_sign": {"agree": 4, "disagree": 0}, "on_each_pair's_order": {"agree": 6, "disagree": 0}, "mean_difference": -67.9, "mean_absolute_difference_as_percent_of_the_mean_size": 21.8, "mean_absolute_difference_in_changes_between_members_as_percent_of_their_mean_size": 8.6}, "LDA against r²SCAN+rVV10": {"on_each_member's_sign": {"agree": 4, "disagree": 0}, "on_each_pair's_order": {"agree": 6, "disagree": 0}, "mean_difference": -79.0, "mean_absolute_difference_as_percent_of_the_mean_size": 25.4, "mean_absolute_difference_in_changes_between_members_as_percent_of_their_mean_size": 12.8}, "HSE06 against r²SCAN+rVV10": {"on_each_member's_sign": {"agree": 4, "disagree": 0}, "on_each_pair's_order": {"agree": 6, "disagree": 0}, "mean_difference": 20.3, "mean_absolute_difference_as_percent_of_the_mean_size": 7.2, "mean_absolute_difference_in_changes_between_members_as_percent_of_their_mean_size": 9.9}, "r²SCAN against r²SCAN+rVV10": {"on_each_member's_sign": {"agree": 3, "disagree": 0}, "on_each_pair's_order": {"agree": 3, "disagree": 0}, "mean_difference": 41.6, "mean_absolute_difference_as_percent_of_the_mean_size": 23.6, "mean_absolute_difference_in_changes_between_members_as_percent_of_their_mean_size": 1.4}}}, {"quantity": "the wurtzite phase's gap, in eV", "methods_and_checks": ["DFT, from structures that the learned potential PET-MAD proposed. Each semilocal functional has its own relaxations, and any other method is a single point on those of r²SCAN+rVV10. The gap counts a defect's level. The nearest checks against measurements follow. The HSE06 gap, against AlScN, AlBN, AlYN and ZnMgO films: 12% off on 13 values (mark 10%); the changes are 39% off; 7 of 8 go the right way. This missed our marks."], "members": [{"member": "AlN", "r²SCAN+rVV10": 1.95, "r²SCAN": 1.94, "PBEsol": 1.55, "LDA": 1.62, "HSE06": 2.69}, {"member": "GaN", "r²SCAN+rVV10": 1.27, "r²SCAN": 1.29, "PBEsol": 0.95, "LDA": 0.98, "HSE06": 2.01}, {"member": "Al0.75Sc0.25N", "r²SCAN+rVV10": 2.51, "r²SCAN": 2.53, "PBEsol": 2.13, "LDA": 2.19, "HSE06": 3.23}, {"member": "Al0.67Sc0.33N", "r²SCAN+rVV10": 2.72, "r²SCAN": 2.76, "PBEsol": 2.31, "LDA": 2.34, "HSE06": 3.43}], "agreement": {"margin": 0.03, "all methods": {"on_each_member's_sign": {"agree": 4, "disagree": 0}, "on_each_pair's_order": {"agree": 6, "disagree": 0}}, "r²SCAN against r²SCAN+rVV10": {"on_each_member's_sign": {"agree": 4, "disagree": 0}, "on_each_pair's_order": {"agree": 6, "disagree": 0}, "mean_difference": 0.0175, "mean_absolute_difference_as_percent_of_the_mean_size": 1.1, "mean_absolute_difference_in_changes_between_members_as_percent_of_their_mean_size": 3.1}, "PBEsol against r²SCAN+rVV10": {"on_each_member's_sign": {"agree": 4, "disagree": 0}, "on_each_pair's_order": {"agree": 6, "disagree": 0}, "mean_difference": -0.378, "mean_absolute_difference_as_percent_of_the_mean_size": 17.9, "mean_absolute_difference_in_changes_between_members_as_percent_of_their_mean_size": 5.9}, "LDA against r²SCAN+rVV10": {"on_each_member's_sign": {"agree": 4, "disagree": 0}, "on_each_pair's_order": {"agree": 6, "disagree": 0}, "mean_difference": -0.33, "mean_absolute_difference_as_percent_of_the_mean_size": 15.6, "mean_absolute_difference_in_changes_between_members_as_percent_of_their_mean_size": 5.7}, "HSE06 against r²SCAN+rVV10": {"on_each_member's_sign": {"agree": 4, "disagree": 0}, "on_each_pair's_order": {"agree": 6, "disagree": 0}, "mean_difference": 0.728, "mean_absolute_difference_as_percent_of_the_mean_size": 34.4, "mean_absolute_difference_in_changes_between_members_as_percent_of_their_mean_size": 2.2}}}, {"quantity": "the barrier to uniform reversal by the layered hexagonal structure, in meV per formula unit", "methods_and_checks": ["DFT, from structures that the learned potential PET-MAD proposed. Each semilocal functional has its own relaxations, and any other method is a single point on those of r²SCAN+rVV10. A barrier is its top over the starting state, so it leaves out the larger climb from any lower structure on the way. Barriers have no measured values. The nearest checks against measurements follow, for r²SCAN+rVV10. The steepest slope of a uniform reversal's energy against its polarisation, in stress-free cells, against alloy films' coercive fields: 4.0 times as large on 9 values (mark 50%). This missed our marks. In clamped AlScN it's 6 times. Films switch by nuclei and moving walls. That slope's relative changes, against those of coercive fields: the changes are 39% off; 12 of 14 go the right way. This met our marks."], "members": [{"member": "AlN", "r²SCAN+rVV10": 188.3, "r²SCAN": 196.3, "PBEsol": 156.8, "LDA": 155.2, "HSE06": 186.5}, {"member": "GaN", "r²SCAN+rVV10": 403.2, "r²SCAN": 411.6, "PBEsol": 382.1, "LDA": 395.2, "HSE06": 408.7}, {"member": "Al0.75Sc0.25N", "r²SCAN+rVV10": 88.1, "r²SCAN": 96.1, "PBEsol": 59.8, "LDA": 54.3, "HSE06": 86.8}, {"member": "Al0.67Sc0.33N", "r²SCAN+rVV10": 71.8, "r²SCAN": 79.1, "PBEsol": 46.5, "LDA": 41.4, "HSE06": 70.8}], "agreement": {"margin": 2.0, "all methods": {"on_each_member's_sign": {"agree": 4, "disagree": 0}, "on_each_pair's_order": {"agree": 6, "disagree": 0}}, "r²SCAN against r²SCAN+rVV10": {"on_each_member's_sign": {"agree": 4, "disagree": 0}, "on_each_pair's_order": {"agree": 6, "disagree": 0}, "mean_difference": 7.93, "mean_absolute_difference_as_percent_of_the_mean_size": 4.2, "mean_absolute_difference_in_changes_between_members_as_percent_of_their_mean_size": 0.3}, "PBEsol against r²SCAN+rVV10": {"on_each_member's_sign": {"agree": 4, "disagree": 0}, "on_each_pair's_order": {"agree": 6, "disagree": 0}, "mean_difference": -26.5, "mean_absolute_difference_as_percent_of_the_mean_size": 14.1, "mean_absolute_difference_in_changes_between_members_as_percent_of_their_mean_size": 3.1}, "LDA against r²SCAN+rVV10": {"on_each_member's_sign": {"agree": 4, "disagree": 0}, "on_each_pair's_order": {"agree": 6, "disagree": 0}, "mean_difference": -26.3, "mean_absolute_difference_as_percent_of_the_mean_size": 14.0, "mean_absolute_difference_in_changes_between_members_as_percent_of_their_mean_size": 7.3}, "HSE06 against r²SCAN+rVV10": {"on_each_member's_sign": {"agree": 4, "disagree": 0}, "on_each_pair's_order": {"agree": 6, "disagree": 0}, "mean_difference": 0.35, "mean_absolute_difference_as_percent_of_the_mean_size": 1.3, "mean_absolute_difference_in_changes_between_members_as_percent_of_their_mean_size": 2.0}}}, {"quantity": "the barrier on the lowest free path found, in meV per formula unit", "methods_and_checks": ["DFT, from structures that the learned potential PET-MAD proposed. Each semilocal functional has its own relaxations, and any other method is a single point on those of r²SCAN+rVV10. A barrier is its top over the starting state, so it leaves out the larger climb from any lower structure on the way. On a free path the rows of atoms needn't reverse in step, so its barrier depends on the cell's size. The main method is r²SCAN+rVV10. The other methods have only the saddle that is highest in the main one. Barriers have no measured values. The nearest checks against measurements follow, for r²SCAN+rVV10. The steepest slope of a uniform reversal's energy against its polarisation, in stress-free cells, against alloy films' coercive fields: 4.0 times as large on 9 values (mark 50%). This missed our marks. In clamped AlScN it's 6 times. Films switch by nuclei and moving walls. That slope's relative changes, against those of coercive fields: the changes are 39% off; 12 of 14 go the right way. This met our marks."], "members": [{"member": "AlN", "r²SCAN+rVV10": 74.6, "r²SCAN": 71.7, "PBEsol": 72.7, "LDA": 75.5, "HSE06": 71.9}, {"member": "GaN", "r²SCAN+rVV10": 103.3, "r²SCAN": 98.0, "PBEsol": 96.9, "LDA": 103.9, "HSE06": 94.5}, {"member": "Al0.75Sc0.25N", "r²SCAN+rVV10": 65.4, "r²SCAN": 62.4, "PBEsol": 62.1, "HSE06": 62.5}, {"member": "Al0.67Sc0.33N", "note": "Its own record lists a doubt. In PBEsol and LDA no saddle was found near the free path's top, so it has no value there.", "r²SCAN+rVV10": 62.3, "r²SCAN": 70.3, "HSE06": 61.3}]}, {"quantity": "the polarisation that reverses by the layered hexagonal structure, in μC/cm²", "methods_and_checks": ["DFT, from structures that the learned potential PET-MAD proposed. Each semilocal functional has its own relaxations, and any other method is a single point on those of r²SCAN+rVV10. The nearest checks against measurements follow, for r²SCAN+rVV10. The polarisation, against the remanent one of AlScN, AlBN, AlYN, AlGdN, GaScN and ZnMgO films: 7% off on 15 values (mark 10%); the changes are 37% off; 6 of 6 go the right way. This met our marks."], "members": [{"member": "AlN", "r²SCAN+rVV10": 124.4, "r²SCAN": 124.4, "PBEsol": 123.3, "LDA": 125.1}, {"member": "GaN", "r²SCAN+rVV10": 125.9, "r²SCAN": 125.3, "PBEsol": 125.7, "LDA": 128.3}, {"member": "Al0.75Sc0.25N", "r²SCAN+rVV10": 101.4, "r²SCAN": 102.4, "PBEsol": 99.8, "LDA": 100.1}, {"member": "Al0.67Sc0.33N", "r²SCAN+rVV10": 93.5, "r²SCAN": 94.5, "PBEsol": 91.0, "LDA": 90.6}], "agreement": {"margin": 0.3, "all methods": {"on_each_member's_sign": {"agree": 4, "disagree": 0}, "on_each_pair's_order": {"agree": 6, "disagree": 0}}, "r²SCAN against r²SCAN+rVV10": {"on_each_member's_sign": {"agree": 4, "disagree": 0}, "on_each_pair's_order": {"agree": 6, "disagree": 0}, "mean_difference": 0.35, "mean_absolute_difference_as_percent_of_the_mean_size": 0.6, "mean_absolute_difference_in_changes_between_members_as_percent_of_their_mean_size": 4.8}, "PBEsol against r²SCAN+rVV10": {"on_each_member's_sign": {"agree": 4, "disagree": 0}, "on_each_pair's_order": {"agree": 6, "disagree": 0}, "mean_difference": -1.35, "mean_absolute_difference_as_percent_of_the_mean_size": 1.2, "mean_absolute_difference_in_changes_between_members_as_percent_of_their_mean_size": 6.2}, "LDA against r²SCAN+rVV10": {"on_each_member's_sign": {"agree": 4, "disagree": 0}, "on_each_pair's_order": {"agree": 6, "disagree": 0}, "mean_difference": -0.275, "mean_absolute_difference_as_percent_of_the_mean_size": 1.6, "mean_absolute_difference_in_changes_between_members_as_percent_of_their_mean_size": 14.9}}}]}